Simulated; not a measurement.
{"formula": "TiPt2Zn3", "space_group": "C2/m", "property": "Bader charges", "method": {"name": "r²SCAN, with Bader's analysis of the density", "program": "our DFT code", "known_error": "In our tests on over 100 crystals, our DFT code's and VASP's mean charges of an element differed by 0.01 e in the median, and by about 0.3 e at most, in perchlorates, where our DFT code's match a calculation with all the electrons."}, "notes": ["Sites are numbered by element in the order of the structure's list, and are given only where an element's atoms differ by 0.05 e or more.", "A Bader charge is not an oxidation state: in a salt it's usually smaller, and in an alloy it also counts how the atoms share the space.", "Our own script averages the atoms' charges, and gives any maximum of the density on a bond between two like atoms of a non-metal or metalloid to those atoms.", "Electrons between the atoms, as in an electride, count as an atom's unless the density has a maximum there.", "The values leave out spin–orbit coupling."], "values": {"mean_charges_e": {"Ti": 1.57, "Pt": -1.19, "Zn": 0.27}, "charges_of_unlike_sites_e": {"Pt1": -1.1, "Pt2": -1.28, "Zn1": 0.24, "Zn2": 0.37, "Zn3": 0.2}, "mean_basin_volumes_Å3": {"Ti": 9.3, "Pt": 20.3, "Zn": 12.3}}, "structure": {"cell": {"a": 14.107, "b": 3.737, "c": 7.937, "beta": 123.81}, "sites": [["Ti", "4i", 0.0945, 0, 0.2174], ["Pt", "4i", 0.2406, 0, 0.6256], ["Pt", "4i", 0.4222, 0, 0.0553], ["Zn", "4i", 0.0798, 0, 0.7051], ["Zn", "4i", 0.2512, 0, 0.1206], ["Zn", "4i", 0.4162, 0, 0.5417]], "relaxed_in": "r²SCAN", "starting_structure": "a calculated one from the Alexandria database"}, "ground_state": {"method": "r²SCAN", "program": "our DFT code", "energy_above_hull_meV_per_atom": 36, "magnetic_order": "none"}, "run_times": {"this_property": ["Our DFT code, r²SCAN single point with Bader charges (12 atoms, 540 k-points): 21 s on 16 vCPUs (AMD EPYC)."]}}